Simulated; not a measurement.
{"formula": "BaPtAuSn2", "space_group": "P4/nmm", "property": "surface energy and work function", "of": {"face": "(1 0 1)", "terminations": ["2 Ba, with AuSn at 1.10 Å beneath it as cut", "AuSn, with PtSn at 0.55 Å beneath it as cut"]}, "method": {"name": "r²SCAN on a slab", "program": "dft", "known_error": "In our r²SCAN tests, work functions were 0.2 eV too low on average and up to 0.7 (37 faces of 16 crystals), and five elements' mean surface energies within 21% of measurement; compounds' are untested."}, "notes": ["The surface stress is rough: in our test on one face of a metal, it went from 0.8 to 1.9 N/m with the mesh and the thickness.", "The cut breaks 14.0 Ba–Sn (3.62 to 3.65 Å), 7.0 Ba–Au (3.60 Å), 7.0 Ba–Pt (3.72 Å), 3.5 Au–Au (3.41 Å), 3.5 Au–Sn (2.82 Å) and 3.5 Pt–Sn (2.72 Å) bonds per nm², for the two new faces together.", "The slab's two sides differ, so its energy and stress are their means, and any pair of numbers is in the order of the terminations.", "The slab is bare and stoichiometric. A learned potential (PET-OMat) chose its cut and starting positions, from which r²SCAN relaxed it, with its middle held. A reconstruction may have been missed, and no other thickness was tried.", "The values leave out spin–orbit coupling."], "caution": "Some of these results are doubtful; see the notes after them.", "structure": {"origin_choice": 2, "cell": {"a": 4.823, "c": 10.806}, "sites": [["Ba", "2c", 0.25, 0.25, 0.2468], ["Pt", "2c", 0.25, 0.25, 0.6168], ["Au", "2a", 0.75, 0.25, 0], ["Sn", "2b", 0.75, 0.25, 0.5], ["Sn", "2c", 0.25, 0.25, 0.8653]], "relaxed_in": "r²SCAN", "starting_structure": "a calculated one from the Open Quantum Materials Database", "slab": {"atoms": 30, "thickness_A": 13.2, "surface_cell": {"a": 4.82, "b": 11.83, "gamma": 90.0}}}, "values": {"mean_surface_energy_J_per_m2": 0.84, "work_function_eV": [1.85, 4.55], "mean_tensile_surface_stress_averaged_over_directions_N_per_m": 1.1, "outer_atoms_move_out_from_slab_middle_A": [{"Ba": -0.21}, {"Au": -0.23, "Sn": -0.09}]}, "ground_state": {"method": "r²SCAN", "program": "dft", "energy_above_hull_meV_per_atom": 0, "magnetic_order": "none"}, "notes_on_the_results": {"notes": ["Another cut of this face, which the learned potential puts about as low or lower, wasn't calculated to the end or failed a check."]}, "run_times": {"this_property": ["The learned potential PET-OMat, first guess at the structure, which DFT may not use (10 atoms): 7 s on 4 vCPUs (Intel Xeon).", "The learned potential PET-OMat, screening and relaxations of candidate slabs, 4 runs (at most 112 atoms): from 31 s (1 face) to 6.1 min (13 faces) on 16 vCPUs, summing to 8.3 min.", "r²SCAN relaxation in a fixed cell, 6 runs (cell with vacuum): from 16 s (10 atoms, 64 k-points, 4 steps) to 2.6 min (30 atoms, 32 k-points, 9 steps) on 16 vCPUs (Intel Xeon), summing to 8.7 min.", "r²SCAN single point, 9 runs: from 27 s (10 atoms, 864 k-points) to 2.4 min (30 atoms, 60 k-points, cell with vacuum) on 16 vCPUs (Intel Xeon), summing to 9.3 min.", "r²SCAN single point (10 atoms, 144 k-points, cell with vacuum): 58 s on 4 vCPUs (Intel Xeon).", "Together these used 7.1 vCPU-hours.", "These runs were for 6 cuts of its faces together."]}}